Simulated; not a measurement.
{"series": "Capture at the levels of Mn_Ti in anatase TiO₂", "what_changes": "the charge", "about": "These values are gathered from the members' own records, and the series may have further members that aren't given here. A pair of members is compared in the methods that have both. The methods disagree on it if two put it in opposite orders, each by more than any stated margin, and it's otherwise too close to tell if one is within that margin. Signs are counted likewise. A percentage is null where the mean size is within the margin. Agreement between methods doesn't show that they're right.", "quantities": [{"quantity": "the level above the valence band, in eV", "methods_and_checks": ["DFT, in supercells of 120 to 224 sites, with the screened hybrid HSE06, r²SCAN with 1/ε∞ of exact exchange (DD-r²SCAN), the middle-range hybrid HISS and plain r²SCAN. Each has its own band edges and its own curves, along the line between the two charges' minima. A small v is a vacancy. HSE06's levels passed their lab check, missing 55 measured ones, mostly in Si, Ge and GaN, by 0.13 eV on average (10% of the gap), while HISS's and r²SCAN's failed it. HSE06's differences within a host missed by 0.14 eV, nearly their own mean size, its only three in oxides were about 0.4 eV too shallow, and no gate oxide or silicon nitride was checked."], "members": [{"member": "(+1/0)", "note": "Its own record has further notes. The search for starts, in HSE06 or r²SCAN, met a state well under its own lowest Mn_Ti(+1), at this charge or another, in which the host had rearranged further or another defect had formed. That state wasn't taken as a start.", "HSE06": 0.71, "DD-r²SCAN": 0.91, "HISS": 1.27, "r²SCAN": 0.07}, {"member": "(0/-1)", "HSE06": 2.29, "DD-r²SCAN": 2.48, "HISS": 2.48, "r²SCAN": 2.13}, {"member": "(-1/-2)", "note": "Its own record has further notes. It's outside the gap in r²SCAN.", "HSE06": 3.12, "DD-r²SCAN": 3.26, "HISS": 3.55, "r²SCAN": 2.64}], "agreement": {"margin": 0.03, "all methods": {"on_each_member's_sign": {"agree": 3, "disagree": 0}, "on_each_pair's_order": {"agree": 3, "disagree": 0}}, "DD-r²SCAN against HSE06": {"on_each_member's_sign": {"agree": 3, "disagree": 0}, "on_each_pair's_order": {"agree": 3, "disagree": 0}, "mean_difference": 0.177, "mean_absolute_difference_as_percent_of_the_mean_size": 8.7, "mean_absolute_difference_in_changes_between_members_as_percent_of_their_mean_size": 2.5}, "HISS against HSE06": {"on_each_member's_sign": {"agree": 3, "disagree": 0}, "on_each_pair's_order": {"agree": 3, "disagree": 0}, "mean_difference": 0.393, "mean_absolute_difference_as_percent_of_the_mean_size": 19.3, "mean_absolute_difference_in_changes_between_members_as_percent_of_their_mean_size": 15.4}, "r²SCAN against HSE06": {"on_each_member's_sign": {"agree": 3, "disagree": 0}, "on_each_pair's_order": {"agree": 3, "disagree": 0}, "mean_difference": -0.427, "mean_absolute_difference_as_percent_of_the_mean_size": 20.9, "mean_absolute_difference_in_changes_between_members_as_percent_of_their_mean_size": 19.9}}}, {"quantity": "the mean of the two charges' relaxation energies, in eV", "methods_and_checks": ["DFT, in supercells of 120 to 224 sites, with the screened hybrid HSE06, r²SCAN with 1/ε∞ of exact exchange (DD-r²SCAN), the middle-range hybrid HISS and plain r²SCAN. Each has its own band edges and its own curves, along the line between the two charges' minima. A small v is a vacancy. These missed their lab check: 20 in HSE06, mostly in GaN, were too large by 0.17 eV on average (53% of their mean), as an offset and not a factor, though changes within a host were good to 28%."], "members": [{"member": "(+1/0)", "note": "Its own record has further notes. HSE06's, DD-r²SCAN's and r²SCAN's rest on an extended curve.", "HSE06": 1.27, "DD-r²SCAN": 1.29, "HISS": 1.5, "r²SCAN": 0.85}, {"member": "(0/-1)", "note": "r²SCAN's rests on an extended curve.", "HSE06": 1.12, "DD-r²SCAN": 1.1, "HISS": 1.26, "r²SCAN": 0.85}, {"member": "(-1/-2)", "note": "Its own record has further notes. HSE06's, DD-r²SCAN's and r²SCAN's rest on an extended curve.", "HSE06": 1.27, "DD-r²SCAN": 1.35, "HISS": 1.46, "r²SCAN": 0.86}], "agreement": {"margin": 0.03, "all methods": {"on_each_member's_sign": {"agree": 3, "disagree": 0}, "on_each_pair's_order": {"agree": 0}}, "DD-r²SCAN against HSE06": {"on_each_member's_sign": {"agree": 3, "disagree": 0}, "on_each_pair's_order": {"disagree": 0}, "mean_difference": 0.0267, "mean_absolute_difference_as_percent_of_the_mean_size": 3.3, "mean_absolute_difference_in_changes_between_members_as_percent_of_their_mean_size": 66.7}, "HISS against HSE06": {"on_each_member's_sign": {"agree": 3, "disagree": 0}, "on_each_pair's_order": {"disagree": 0}, "mean_difference": 0.187, "mean_absolute_difference_as_percent_of_the_mean_size": 15.3, "mean_absolute_difference_in_changes_between_members_as_percent_of_their_mean_size": 60.0}, "r²SCAN against HSE06": {"on_each_member's_sign": {"agree": 3, "disagree": 0}, "on_each_pair's_order": {"agree": 0, "disagree": 0, "too_close_to_tell": 3}, "mean_difference": -0.367, "mean_absolute_difference_as_percent_of_the_mean_size": 30.1, "mean_absolute_difference_in_changes_between_members_as_percent_of_their_mean_size": 100.0}}}, {"quantity": "the classical barrier to capturing an electron, in eV, where the level is in the gap and the curves give one under 2.5", "methods_and_checks": ["DFT, in supercells of 120 to 224 sites, with the screened hybrid HSE06, r²SCAN with 1/ε∞ of exact exchange (DD-r²SCAN), the middle-range hybrid HISS and plain r²SCAN. Each has its own band edges and its own curves, along the line between the two charges' minima. A small v is a vacancy. These missed their lab check: half of 16 in HSE06 were 0.12 to 2.3 eV where the measured activation energy is under 0.09, so a high one doesn't show that the real capture is slow."], "members": [{"member": "(+1/0)", "note": "Its own record has further notes."}, {"member": "(0/-1)", "HSE06": 0.02, "DD-r²SCAN": 0.03, "r²SCAN": 0.06}, {"member": "(-1/-2)", "note": "Its own record has further notes. DD-r²SCAN's rests on an extended curve.", "DD-r²SCAN": 0.07, "HISS": 0.07}]}, {"quantity": "the classical barrier to capturing a hole, in eV, where the level is in the gap and the curves give one under 2.5", "methods_and_checks": ["DFT, in supercells of 120 to 224 sites, with the screened hybrid HSE06, r²SCAN with 1/ε∞ of exact exchange (DD-r²SCAN), the middle-range hybrid HISS and plain r²SCAN. Each has its own band edges and its own curves, along the line between the two charges' minima. A small v is a vacancy. These missed their lab check: half of 16 in HSE06 were 0.12 to 2.3 eV where the measured activation energy is under 0.09, so a high one doesn't show that the real capture is slow."], "members": [{"member": "(+1/0)", "note": "Its own record has further notes. HSE06's, DD-r²SCAN's and r²SCAN's rest on an extended curve.", "HSE06": 0.06, "DD-r²SCAN": 0.02, "HISS": 0.01}, {"member": "(0/-1)"}, {"member": "(-1/-2)", "note": "Its own record has further notes. HSE06's and DD-r²SCAN's rest on an extended curve."}]}]}